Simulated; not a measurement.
{"formula": "CrMnFe", "space_group": "I4mm", "property": "plasma frequency and Fermi velocity", "method": {"name": "r²SCAN", "program": "The DFT code and BoltzTraP2 26.3.1", "known_error": "In our tests on 28 metals, its plasma frequencies missed the measured ones by 13% in the median and were mostly too high, most of all in the magnets Fe and FeSn, at 1.7 and 2.6 times the measured."}, "notes": ["BoltzTraP2 interpolated the bands from 525 irreducible k-points. The sums over the Fermi surface are at 300 K, without spin–orbit coupling. The plasma frequency is Drude's, unscreened. All electrons are taken to have one mean free path λ, which isn't calculated. Correlations that make electrons heavier are left out.", "These are the figures of the magnetic order that is given, and can change much with that order.", "The remaining notes are on the crystal's structure and ground state.", "r²SCAN puts the magnetic metals Cr, Fe and Co too low in energy beside many of their compounds, so one that has been made can seem unstable, most of all where that element is among its competing phases.", "r²SCAN can give a metal moments that are too large, or that the real one lacks, and can choose the wrong order.", "r²SCAN's large moments on Mn made several metals' volumes over 5% too large in our tests."], "structure": {"cell": {"a": 2.937, "c": 8.793}, "sites": [["Cr", "2a", 0, 0, 0], ["Mn", "2a", 0, 0, 0.3332], ["Fe", "2a", 0, 0, 0.6609]], "relaxed_in": "r²SCAN", "starting_structure": "a calculated one from the Alexandria database"}, "values": {"plasma_frequency_eV": 3.96, "rms_fermi_velocity_1e5_m_per_s": 4.25, "resistivity_times_mean_free_path_1e-16_ohm_m2": 14.4, "lowest_plasma_frequency_eV": 2.48, "highest_plasma_frequency_eV": 4.53, "resistivity_times_mean_free_path_along_best_axis_1e-16_ohm_m2": 11.2, "resistivity_times_mean_free_path_along_worst_axis_1e-16_ohm_m2": 33.4, "spin_polarisation_of_current_percent": 25}, "ground_state": {"method": "r²SCAN", "program": "dft", "energy_above_hull_meV_per_atom": 95, "magnetic_order": "ferrimagnetic"}, "notes_on_the_results": {"notes": ["The plasma frequency is 4.53 eV in the ab plane and 2.48 along c, with a root mean square of 3.96.", "The resistivity times λ is 11.2 × 10⁻¹⁶ Ω m² in the ab plane and 33.4 along c, with a harmonic mean of 14.4.", "The mean plasma frequency is 3.13 eV for the majority spin and 2.43 eV for the minority spin, which add in squares. In these sums the two spins have 0.18 and 0.24 states per eV and atom, with root-mean-square velocities of 5.14 and 3.44 × 10⁵ m/s. With one relaxation time, the current's spin polarisation is 25%, in favour of the majority spin."]}, "run_times": {"this_property": ["r²SCAN single point with band energies, 2 runs (3 atoms, 6,561 k-points, spin-polarised): 45 s (bands at 180 k-points) and 52 s (bands at 320 k-points) on 4 vCPUs (Intel Xeon).", "r²SCAN single point with band energies (3 atoms, 6,561 k-points, bands at 525 k-points, spin-polarised): 12 s on 16 vCPUs (AMD EPYC).", "BoltzTraP2, band interpolation and Boltzmann transport, 2 runs (3 atoms, 7 bands): 7 s (180 irreducible k-points) and 8 s (525 irreducible k-points) on 4 vCPUs (AMD EPYC).", "Together these used 11 vCPU-minutes."]}}